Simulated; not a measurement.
{"formula": "TiO2", "space_group": "P4_2/mnm", "property": "the gap and the moments in a hybrid functional", "method": {"name": "a hybrid functional, starting from the crystal as relaxed in r²SCAN", "program": "dft", "settings": {"hybrid": "B3LYP"}, "run_in": "B3LYP", "as_run": ["The DFT code calculated the crystal as relaxed in r²SCAN, with no atom moved, in B3LYP, which has 20% exact exchange at every range, with parameters fitted to molecules."], "in_general": "Bands and any moments are made self-consistent in the hybrid from the ground state's magnetic order, with atoms held and without spin–orbit coupling. The less a crystal screens, the more exact exchange it needs. In our tests against 125 nonmagnetic solids' measured gaps, HSE06 was mostly nearer where PBE0 gave under 5 eV, which averaged 0.5 too wide. PBE0 was nearer above. Beyond 6.5 eV both fell short. The DFT code gives the levels and the moments, and our own scripts find the band edges among them."}, "notes": ["The DFT code calculated the crystal as relaxed in r²SCAN, with no atom moved, in B3LYP, which has 20% exact exchange at every range, with parameters fitted to molecules."], "values": {"band_gap_by_B3LYP_in_eV": 3.66}, "structure": {"cell": {"a": 4.597, "c": 2.953}, "sites": [["Ti", "2a", 0, 0, 0], ["O", "4f", 0.3046, 0.3046, 0]], "relaxed_in": "r²SCAN", "starting_structure": "a measured one from the Crystallography Open Database"}, "notes_on_the_results": {"notes": ["Band gap (B3LYP): 3.66 eV, direct, at Γ. r²SCAN's own gap is 2.22 eV, and direct."]}, "run_times": {"this_calculation": ["B3LYP single point with band energies (6 atoms, 200 k-points, bands at 3 k-points): 13 s on 16 vCPUs (Intel Xeon)."]}}